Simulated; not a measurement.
{"formula": "La2HfO5", "space_group": "Cmcm", "property": "band gap", "method": {"name": "HSE06, without phonons or spin–orbit coupling, but for the values that name the coupling", "program": "dft"}, "notes": ["HSE06's band edges were sought on its k-mesh, at points where the ground state's bands lie at or near their edges, and where its own levels pointed to a narrower gap. So a place that symmetry doesn't fix is usually taken from those bands, and is only rough.", "The change that spin–orbit coupling makes to the gap is from HSE06 made self-consistent with it.", "Coordinates of k are in the reciprocal axes of the conventional cell."], "caution": "The crystal's structure or ground state is in some doubt; see the notes after the results.", "structure": {"cell": {"a": 4.194, "b": 12.028, "c": 11.141}, "sites": [["La", "8f", 0, 0.1386, 0.0719], ["Hf", "4c", 0, 0.8311, 0.25], ["O", "4c", 0, 0.2839, 0.25], ["O", "8f", 0, 0.0504, 0.6204], ["O", "8f", 0, 0.2807, 0.5966]], "relaxed_in": "r²SCAN", "starting_structure": "a calculated one from the Materials Project"}, "values": {"band_gap_eV": 5.04, "gap_type": "indirect", "valence_top_at": "near k = (0.27, 0.67, 0)", "conduction_bottom_at": "Γ", "least_direct_gap_eV": 5.11, "least_direct_gap_at": "Γ", "band_gap_with_spin_orbit_eV": 5.03, "least_direct_gap_with_spin_orbit_eV": 5.1}, "ground_state": {"method": "r²SCAN", "program": "dft", "energy_above_hull_meV_per_atom": 107, "band_gap_eV": 3.99, "band_gap_with_spin_orbit_eV": 3.98, "magnetic_order": "none"}, "notes_on_the_results": {"notes": ["The remaining notes are on the crystal's structure and ground state.", "Another structure of this formula, one from the Materials Project in space group Pnma, lies 80 meV per atom below the crystal."], "on_the_method": {"known_error": "In our tests on crystals other than halides to which it gave 4 to 6 eV, HSE06 missed 14 measured band gaps by 0.4 eV on average, nearly always too narrow, and 28 edges of absorption by as much, either way."}}, "run_times": {"this_property": ["HSE06 single point with band energies, 2 runs (16 atoms): 12 s (12 k-points, bands at 1 k-point) and 19 s (24 k-points, bands at 4 k-points) on 16 vCPUs (AMD EPYC).", "HSE06+SOC single point with band energies (16 atoms, 12 k-points, bands at 1 k-point): 88 s on 16 vCPUs (AMD EPYC).", "Together these used 32 vCPU-minutes."]}}